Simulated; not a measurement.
{"formula": "Sr8Bi4H2O", "space_group": "I4/mmm", "property": "relaxed structure and formation energy", "method": {"name": "r²SCAN+rVV10", "program": "our DFT code"}, "notes": ["A learned potential took the relaxation's first steps, and DFT finished it. No distortion of lower symmetry was looked for, except any that an order of spins or orbitals brings, so the crystal may be unstable against one.", "The values with spin–orbit coupling rest on a further run, with no atom moved. All the others leave it out. In our tests on six compounds, our DFT code and VASP differed by 0.01 eV per atom on average in the coupling's effect on the formation energy.", "The hull is built from a list of measured and predicted phases of these elements, in the same method. Most of those were relaxed by a learned potential and then loosely by DFT, which in a few left the potential's cell as it was.", "Without spin–orbit coupling, which lowers free atoms of Tl, Pb, Bi and Po, the cohesive energy is too high.", "A label such as Sr1 counts that element's sites, in the structure's order.", "Our list of phases has no other structure of this formula, so none was compared.", "Without spin–orbit coupling, the gap in r²SCAN+rVV10 of a compound of Pb, Bi or Po can be far wider than the real one, as it is in PbTe and Bi₂Te₃.", "With spin–orbit coupling a gap in r²SCAN+rVV10 is usually too narrow, so it needn't be nearer the real one than the gap without."], "structure": {"cell": {"a": 4.951, "c": 36.066}, "sites": [["Sr", "4c", 0, 0.5, 0], ["Sr", "4d", 0, 0.5, 0.25], ["Sr", "4e", 0, 0, 0.0827], ["Sr", "4e", 0, 0, 0.3396], ["Bi", "4e", 0, 0, 0.1788], ["Bi", "4e", 0, 0, 0.4326], ["O", "2a", 0, 0, 0], ["H", "4e", 0, 0, 0.2714]], "relaxed_in": "r²SCAN+rVV10", "before_relaxation": {"source": "a calculated one, made by putting other elements into a structure from the Materials Project or the Crystallography Open Database and relaxing it with the learned potential PET-OMat", "space_group": "I4/mmm", "cell": {"a": 5.01, "c": 36.467}, "sites": [["Sr", "4c", 0, 0.5, 0], ["Sr", "4d", 0, 0.5, 0.25], ["Sr", "4e", 0, 0, 0.0832], ["Sr", "4e", 0, 0, 0.3393], ["Bi", "4e", 0, 0, 0.179], ["Bi", "4e", 0, 0, 0.4323], ["O", "2a", 0, 0, 0], ["H", "4e", 0, 0, 0.2712]]}}, "values": {"formation_energy_eV_per_atom": -1.345, "energy_above_hull_meV_per_atom": 3, "cohesive_energy_eV_per_atom": 3.56, "band_gap_eV": 1.27, "gap_is_direct": false, "least_direct_gap_eV": 1.31, "density_g_per_cm3": 5.84, "volume_Å3_per_atom": 29.47, "magnetic_order": "none", "formation_energy_with_spin_orbit_eV_per_atom": -1.327, "band_gap_with_spin_orbit_eV": 0.79, "least_direct_gap_with_spin_orbit_eV": 0.83, "dimensions_of_bonding": 3, "is_polar": false, "nearest_neighbours_Å": {"Sr–H": 2.46, "Sr–O": 2.48, "Bi–H": 3.34, "Sr–Bi": 3.35}, "neighbours": {"Sr1": "2 O at 2.48 Å (180° apart) and 4 Bi at 3.47 Å", "Sr2": "4 H at 2.59 Å, 4 Sr at 3.50 Å and 4 Bi at 3.57 Å", "Sr3": "1 O at 2.98 Å and 5 Bi (1 at 3.47 and 4 at 3.54 Å)", "Sr4": "1 H at 2.46 Å and 5 Bi (1 at 3.35 and 4 at 3.56 Å)", "Bi1": "1 H at 3.34 Å and 9 Sr (1 at 3.47, 4 at 3.56 and 4 at 3.57 Å)", "Bi2": "9 Sr (1 at 3.35, 4 at 3.47 and 4 at 3.54 Å)", "O": "6 Sr (4 at 2.48 and 2 at 2.98 Å) [OSr₆ octahedron, uneven bonds]", "H": "5 Sr (1 at 2.46 and 4 at 2.59 Å) and 1 Bi at 3.34 Å [HSr₅ square pyramid]"}, "lowest_mixture_of_other_formulas": [{"formula": "Sr2BiH", "space_group": "P4/nmm", "share_of_atoms": 0.533, "formation_energy_eV_per_atom": -1.006, "structure_is_by_analogy": true}, {"formula": "Sr4Bi2O", "space_group": "I4mm", "share_of_atoms": 0.467, "formation_energy_eV_per_atom": -1.739, "structure_is_from": "the Materials Project"}], "energy_above_that_mixture_meV_per_atom": 3}, "notes_on_the_results": {"notes": ["Through its 0 to 2 O and 0 to 4 H, each Sr shares edges with 0 to 4 Sr, and corners with 4 to 10 Sr (Sr–O/H–Sr 90 to 180°). That count leaves out Bi.", "The formation energy is relative to fcc Sr (ferromagnetic in r²SCAN+rVV10, unlike the real metal; the moments lower that metal by about 8 meV per Sr atom), rhombohedral Bi, O₂ molecules and H₂ molecules.", "The relaxed crystal is itself among the listed phases, one built by analogy with a form of Ca₈Bi₄OH₂.", "No moments survive from a start with parallel spins.", "The band gap is indirect, from the zone-boundary point k = (0, 0, 1) to the zone-boundary point k = (0.5, 0.5, 0). The least direct gap lies at the zone-boundary point k = (0, 0, 1). Here k is in the reciprocal axes of the conventional cell."], "on_the_method": {"known_error": "On compounds with a large volume per atom in our tests, it missed measured formation enthalpies by 0.06 eV per atom and volumes by 1.7% on average. Its competing phases and elements may have used any of our builds. Put on one zero, their energies agreed within 0.13 meV per atom in nine of ten, but about one magnetic run in fifty ended in another state."}}, "run_times": {"relaxation_and_ground_state": ["The learned potential PET-MAD, first guess at the structure, which DFT may not use (15 atoms): 14 s on 4 vCPUs (AMD EPYC).", "Our DFT code, r²SCAN+rVV10 single point, 3 runs (15 atoms): from 21 s (81 k-points) to 32 s (25 k-points, spin-polarised) on 4 vCPUs (Intel Xeon), summing to 74 s.", "Our DFT code, r²SCAN+rVV10 relaxation (15 atoms, 25 k-points, 5 steps): 26 s on 4 vCPUs (Intel Xeon).", "Our DFT code, r²SCAN+rVV10 single point with band energies (15 atoms, 25 k-points, bands at 32 k-points): 10 s on 16 vCPUs (Intel Xeon).", "Our DFT code, r²SCAN+rVV10 single point with band energies (15 atoms, 25 k-points, bands at 12 k-points): 31 s on 4 vCPUs (Intel Xeon).", "Our DFT code, r²SCAN+rVV10+SOC single point with band energies, 2 runs (15 atoms, 25 k-points): 18 s (bands at 9 k-points) and 27 s (with a search for the band edges over many further k-points) on 16 vCPUs (Intel Xeon).", "Together these used 24 vCPU-minutes."]}}